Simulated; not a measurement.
{"formula": "KPd2F5", "space_group": "Pnma", "property": "relaxed structure and formation energy", "method": {"name": "r²SCAN", "program": "dft", "known_error": "On oxides and halides in our tests, it missed measured formation enthalpies by 0.07 eV per atom and volumes by 1% on average. Its competing phases and elements may have used any of our builds. Put on one zero, their energies agreed within 0.13 meV per atom in nine of ten, but about one magnetic run in fifty ended in another state."}, "notes": ["DFT took every step of the relaxation. No distortion of lower symmetry was looked for, except any that an order of spins or orbitals brings, so the crystal may be unstable against one.", "In our tests the cohesive energies of 22 transition metals missed by 0.4 eV per atom on average, and a compound carries its elements' errors in proportion.", "A label such as Pd1 counts that element's sites, in the structure's order.", "The formation energy is relative to bcc K, fcc Pd (ferromagnetic in r²SCAN, unlike the real metal; the moments lower that metal by about 10 meV per Pd atom) and F₂ molecules.", "r²SCAN can choose the wrong magnetic order, or give one to a crystal that really has none."], "caution": "Some of these results are doubtful; see the notes after them.", "structure": {"cell": {"a": 6.122, "b": 7.465, "c": 10.635}, "sites": [["K", "4c", 0.0146, 0.25, 0.3684], ["Pd", "4a", 0, 0, 0], ["Pd", "4c", 0.194, 0.25, 0.7145], ["F", "4c", 0.0464, 0.25, 0.099], ["F", "8d", 0.1838, 0.0674, 0.5808], ["F", "8d", 0.2101, 0.0562, 0.8405]], "relaxed_in": "r²SCAN", "before_relaxation": {"source": "a calculated one from the Materials Project", "space_group": "Pnma", "cell": {"a": 6.086, "b": 7.453, "c": 10.65}, "sites": [["K", "4c", 0.0167, 0.25, 0.3675], ["Pd", "4a", 0, 0, 0], ["Pd", "4c", 0.1918, 0.25, 0.7139], ["F", "4c", 0.0486, 0.25, 0.0991], ["F", "8d", 0.1815, 0.0672, 0.5802], ["F", "8d", 0.2088, 0.0553, 0.8396]]}}, "values": {"formation_energy_eV_per_atom": -1.853, "energy_above_hull_meV_per_atom": 8, "cohesive_energy_eV_per_atom": 3.53, "band_gap_eV": 1.04, "gap_is_direct": false, "least_direct_gap_eV": 1.06, "density_g_per_cm3": 4.74, "volume_Å3_per_atom": 15.19, "magnetic_order": "antiferromagnetic", "kind_of_order_is_decided_in_this_method": true, "net_moment_μB_per_formula_unit": 0.0, "dimensions_of_bonding": 3, "is_polar": false, "nearest_neighbours_Å": {"Pd–F": 1.97, "K–F": 2.72}, "neighbours": {"K": "9 F (8 at 2.72 to 2.89 and 1 at 3.27 Å) [2 more F at 3.47 Å]", "Pd1": "6 F (2 at 2.16, 2 at 2.17 and 2 at 2.18 Å) [PdF₆ octahedron, angles 80 to 100°]", "Pd2": "4 F at 1.97 Å [PdF₄ square, angles 88 to 94°]", "F1": "2 Pd at 2.16 Å (119° apart) and 3 K (1 at 2.87, 1 at 2.89 and 1 at 3.27 Å)", "F2": "2 Pd at 1.97 and 2.18 Å (115° apart) and 2 K at 2.72 and 2.84 Å", "F3": "2 Pd at 1.97 and 2.17 Å (130° apart) and 1 K at 2.86 Å"}, "shortest_distances_of_other_pairs_Å": {"Pd–Pd": 3.15, "K–Pd": 3.78, "K–K": 3.96}, "lowest_mixture_of_other_formulas": [{"formula": "KPdF3", "space_group": "Pnma", "share_of_atoms": 0.625, "formation_energy_eV_per_atom": -2.129, "structure_is_from": "our own calculations"}, {"formula": "PdF2", "space_group": "Pa-3", "share_of_atoms": 0.375, "formation_energy_eV_per_atom": -1.412, "structure_is_from": "the Materials Project"}], "energy_above_that_mixture_meV_per_atom": 8}, "notes_on_the_results": {"notes": ["The hull is built from a list of measured and predicted phases of these elements, in the same method. Most of those were relaxed by a learned potential and then loosely by DFT, which in a few left the potential's cell as it was. Where a further search of such a phase's structure and magnetic order ended lower and lowers the hull, that result counts.", "Through its 6 F, Pd1 shares corners with 6 Pd (Pd–F–Pd 115 to 130°). Through its 4 F, Pd2 shares corners with 4 Pd (Pd–F–Pd 115 to 130°). That count leaves out K.", "Started from a learned potential's guess instead, DFT ends with 28 of the 32 atoms over 0.15 Å from the places that are given, by up to 0.68 Å for F, in a cell that is strained by up to 12%, and with other spins. That is 1501 meV higher for all 32 atoms together, or 47 meV per atom.", "The PdF₂ in the mixture lies 2 meV per atom below its usual form, which is in space group P4_2/mnm (COD 2310524).", "Another structure of this formula, one built by analogy with a form of RbPd₂F₅, in space group Imma, lies 1 meV per atom above the crystal, which counts as a tie, and its volume is about 2% larger.", "The band gap is indirect, from Γ to the zone-boundary point k = (0, 0.5, 0.5). The least direct gap lies at the zone-boundary point k = (0, 0.5, 0.5). Here k is in the reciprocal axes of the conventional cell.", "Without a U, the gap in r²SCAN of a compound with moments on an open d shell can be several times too narrow."]}, "run_times": {"relaxation_and_ground_state": ["The learned potential PET-MAD, first guess at the structure, which DFT may not use (32 atoms): 25 s on 4 vCPUs (AMD EPYC).", "r²SCAN single point, 3 runs (32 atoms): from 20 s (36 k-points, light settings) to 47 s (18 k-points, spin-polarised) on 4 vCPUs (AMD EPYC), summing to 1.9 min.", "r²SCAN single point, 23 runs: from 13 s (32 atoms, 36 k-points, spin-polarised, light settings) to 2.0 min (64 atoms, 3×3×3 k-mesh, spin-polarised, light settings) on 16 vCPUs (AMD EPYC), summing to 14 min.", "r²SCAN relaxation, 3 runs (32 atoms): from 15 s (24 k-points, spin-polarised, 2 steps) to 27 s (36 k-points, spin-polarised, 5 steps) on 16 vCPUs (AMD EPYC), summing to 59 s.", "r²SCAN single point with band energies, 2 runs (32 atoms, 90 k-points, spin-polarised): 40 s (bands at 41 k-points) and 68 s (bands at 73 k-points) on 16 vCPUs.", "Together these used 4.6 vCPU-hours."]}}